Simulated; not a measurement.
{"material": "amorphous SiO₂/largely crystalline HfO₂ with an oxide layer of 75% Ho and 25% Gd", "family": "dipole layers between amorphous silica and largely crystalline hafnia", "design": {"dopant": "Ho", "codopant": "Gd", "share": 25}, "added_cations_1e14_per_cm2": {"Gd": 1.81, "Ho": 5.44}, "method": "Learned potentials made this structure. NEP89 quenched the two films, and PET-MAD relaxed them, and then, with every mass set to 25 u, melted the middle of the stack at 5000 K, held it at 3200 K for 4.5 ps, cooled it to 1400 K in 9 ps and then to 100 K, and relaxed it. r²SCAN in VASP at 420 eV (PAW, Γ point, dipole correction) then relaxed it for up to 12 steps, towards 0.12 eV/Å. Atoms tagged 0 stayed where the potentials put them, and those tagged 2 moved as one body. A threshold shift is the vacuum step of a blank, which is the same stack with a layer of HfO₂, less this stack's. The learned potential is poor for open 4f shells, so it melted Y in place of Gd, and only the DFT relaxation tells the two apart. There Gd is trivalent, with its 4f electrons held in the core, so their levels are left out of the gap. The learned potential is poor for open 4f shells, so it melted Y in place of Ho, and only the DFT relaxation tells the two apart. There Ho is trivalent, with its 4f electrons held in the core, so their levels are left out of the gap. Our DFT code has no PAW file of Eu, Gd or Yb with 4f in the core, so VASP calculated these cells. The undoped ones are our DFT code's.", "check_against_measurements": "This method missed its check: for six elements, differences between mean shifts were 0.32 V off, where 0.25 was allowed and predicting no change gives 0.44. That supports a large change's direction, and not its size. The other quantities are unchecked. Measured with Gd alone, in other stacks: about −0.35 V from a cap of unknown dose, though +0.11 V without the gate's silicon overlayer (Caraveo-Frescas et al., Applied Physics Letters, 2012). No measured shift was compared for Ho.", "limits": "There is no silicon channel, gate metal or fixed charge, and the layer was put at the interface by hand. The potentials have no explicit long-range electrostatics. PET-MAD's energies favour large dipoles more than r²SCAN's do, so it probably exaggerates differences between layers. The slab's free faces can set its gap. The melt's height is fixed by an assumed volume for each oxide, which the added thickness mostly repeats.", "note": "This is one small glass. Its step scatters from glass to glass by 0.6 to 1.2 V, depending on the layer, so only the mean of many is a prediction. A state's shares are of its weight inside VASP's PAW spheres, and another division would give other shares.", "caution": "Some of these results are doubtful; see the notes after them.", "zero_of_the_shifts": "The blank only adds HfO₂ to HfO₂, which should shift nothing, yet its vacuum step lies 0.26 ± 0.05 V from that of the stack with no layer, for an unknown cause. So the zero of these shifts is unsure by about that much, and those from the blank were mostly more negative than the measured ones. This layer's mean shift is negative from the blank and positive from the stack with no layer, so the calculation doesn't show which way it moves a threshold.", "threshold_shift_of_all_cells_V": {"mean": -0.245, "standard_error": 0.076, "cells": 127, "mean_from_the_stack_with_no_layer": 0.015}, "r2SCAN": {"vacuum_step_hafnia_less_silica_eV": -0.91, "slab_gap_eV": 4.009, "highest_filled_state_shares": {"O": 0.94, "Si": 0.0, "Hf": 0.06, "Ho": 0.0, "Gd": 0.0}, "lowest_empty_state_shares": {"O": 0.13, "Si": 0.0, "Hf": 0.85, "Ho": 0.01, "Gd": 0.0}, "threshold_shift_V": -0.145, "largest_force_left_eV_per_angstrom": 0.113, "dopants": {"Gd": {"effective_coordination_number": 4.73, "oxygen_bond_angstrom": 2.257, "share_of_its_oxygens_on_Si": 0.2, "share_of_its_oxygens_on_Hf": 0.7}, "Ho": {"effective_coordination_number": 5.03, "oxygen_bond_angstrom": 2.231, "share_of_its_oxygens_on_Si": 0.46, "share_of_its_oxygens_on_Hf": 0.58}}, "Si_O_Si_bridges": 42, "oxygens_on_one_Si": 12, "O_O_bonds": 0}, "structure_from_the_learned_potentials": {"cell_angstrom": [10.5, 10.5, 29.0], "elements": "O Si O O O Si Si Si Si O O Si O O Si O O Si O O O Si O O O O O Si Si Si O O O O O Si O Si O Si O O O Si Si O O O Si Si O O Si O Si O O O O O O Si O O Si O O O O O O Si Hf O O Hf O Hf O Hf O O Hf O Hf O O O O O Hf Hf Hf O O Hf O O O Hf O Hf O Hf O O O O Hf Hf Hf Hf O Hf O O O Hf O O O O O Hf O Hf O O O O Hf O O O O Hf O O O O O Hf O O O O Ho Ho O O O O Gd O O Ho Ho Ho Ho O O Gd O O", "tags": "00010110100001111010110111100011010001011100000110011110100001100101011122221121112222111111222122112222111122111222211221212211111221112122221111111111111111111111", "positions_angstrom": [[9.705, 2.914, 5.189], [5.353, 4.503, 6.6], [2.316, 9.972, 5.713], [6.21, 3.36, 10.374], [0.91, 6.389, 7.529], [9.63, 5.712, 13.374], [6.298, 9.5, 11.044], [0.956, 6.766, 5.93], [2.06, 5.044, 14.08], [6.154, 0.969, 7.795], [7.594, 1.298, 5.627], [10.492, 2.656, 8.339], [0.578, 3.699, 7.244], [6.371, 8.349, 9.9], [4.699, 2.778, 10.681], [2.258, 6.446, 10.396], [1.786, 10.017, 10.266], [9.18, 1.547, 5.965], [7.794, 9.968, 11.435], [6.654, 5.392, 6.22], [1.306, 3.931, 11.39], [1.481, 9.767, 11.87], [1.204, 1.643, 8.717], [2.433, 8.619, 12.409], [8.903, 7.122, 13.508], [4.588, 2.063, 12.087], [9.526, 5.019, 11.883], [7.882, 5.614, 7.226], [3.874, 9.891, 6.25], [2.011, 6.292, 8.715], [9.058, 4.696, 14.521], [6.678, 5.992, 10.1], [5.508, 2.968, 6.082], [2.599, 5.267, 15.673], [10.183, 0.298, 5.616], [0.75, 9.684, 6.179], [4.953, 0.424, 5.547], [7.529, 7.288, 9.5], [9.308, 1.839, 7.564], [2.376, 4.691, 10.5], [9.77, 10.436, 9.727], [3.88, 4.221, 10.757], [0.666, 5.363, 5.107], [6.073, 1.426, 6.229], [3.725, 6.947, 6.412], [9.153, 5.271, 6.381], [5.13, 4.514, 8.221], [2.061, 4.659, 8.921], [10.17, 3.625, 11.29], [10.303, 4.247, 5.922], [4.221, 5.457, 5.955], [9.926, 3.376, 9.685], [0.792, 0.108, 9.134], [6.667, 9.073, 14.966], [6.359, 4.568, 9.338], [3.804, 10.355, 7.814], [9.757, 2.39, 12.183], [2.442, 7.147, 5.476], [4.506, 8.368, 6.175], [0.769, 9.697, 7.812], [0.193, 8.203, 5.713], [5.321, 9.024, 14.138], [4.674, 7.521, 14.269], [7.91, 7.113, 7.876], [4.909, 0.551, 8.764], [1.679, 0.624, 12.721], [7.689, 4.542, 8.447], [4.226, 1.937, 9.36], [3.37, 6.848, 8.009], [5.367, 10.486, 10.204], [8.87, 7.908, 10.208], [9.213, 9.398, 10.846], [0.89, 6.5, 23.455], [0.882, 2.498, 21.886], [0.89, 5.023, 22.071], [4.388, 1.246, 23.467], [6.463, 1.092, 19.499], [1.462, 6.626, 17.31], [2.64, 5.35, 23.887], [1.062, 9.77, 19.643], [10.004, 2.592, 15.973], [0.562, 4.744, 17.148], [6.138, 3.909, 22.361], [6.14, 0.098, 23.893], [0.887, 1.243, 23.466], [7.886, 10.277, 22.072], [5.564, 6.174, 19.855], [2.215, 1.005, 20.097], [0.942, 7.68, 18.941], [7.647, 5.803, 16.816], [4.248, 4.559, 19.491], [4.255, 0.837, 19.96], [7.889, 6.499, 23.457], [4.385, 7.747, 21.879], [0.888, 10.278, 22.065], [9.199, 4.472, 16.447], [2.637, 2.54, 23.841], [7.884, 2.5, 21.881], [5.234, 4.662, 17.635], [9.421, 7.803, 18.706], [6.141, 7.789, 23.834], [7.888, 1.248, 23.465], [4.389, 10.274, 22.078], [2.638, 3.908, 22.365], [3.277, 6.21, 18.538], [4.417, 0.207, 17.986], [2.943, 9.109, 20.16], [3.21, 5.428, 13.056], [6.138, 9.161, 22.362], [9.637, 9.164, 22.351], [6.431, 9.901, 18.131], [1.834, 3.091, 16.223], [7.109, 0.899, 16.971], [4.389, 6.494, 23.462], [2.632, 7.792, 23.832], [9.631, 2.544, 23.843], [7.884, 7.749, 21.872], [0.901, 2.672, 19.774], [2.452, 4.003, 20.258], [9.639, 5.354, 23.885], [4.388, 5.023, 22.072], [8.249, 9.106, 17.682], [9.639, 7.795, 23.822], [4.453, 7.78, 19.591], [4.385, 2.496, 21.882], [2.637, 9.16, 22.357], [5.329, 8.107, 17.759], [9.578, 10.266, 15.097], [9.66, 3.67, 20.267], [6.372, 3.827, 20.134], [7.074, 5.288, 18.68], [9.64, 0.1, 23.883], [6.139, 5.348, 23.885], [8.571, 6.268, 19.436], [5.758, 9.277, 20.087], [8.041, 2.388, 19.795], [2.634, 0.098, 23.886], [10.088, 7.224, 16.773], [7.888, 5.027, 22.07], [0.891, 7.749, 21.868], [6.135, 2.54, 23.836], [9.636, 3.911, 22.366], [9.717, 9.185, 20.185], [1.721, 3.428, 14.101], [3.845, 2.576, 15.862], [7.957, 3.468, 17.992], [3.856, 7.191, 12.146], [3.392, 1.617, 13.77], [4.258, 10.185, 14.595], [10.368, 9.364, 11.985], [1.604, 2.381, 17.986], [9.739, 1.31, 19.288], [5.497, 2.41, 17.239], [0.724, 5.912, 13.8], [5.509, 9.016, 12.405], [10.458, 1.425, 13.945], [9.465, 0.706, 17.047], [2.785, 10.116, 16.488], [4.512, 6.557, 16.32], [0.902, 10.091, 17.736], [4.273, 2.59, 19.028], [8.666, 8.318, 15.257], [1.725, 1.165, 15.398], [2.71, 7.916, 16.443]]}, "structure_after_r2SCAN": {"cell_angstrom": [10.5, 10.5, 29.0], "elements": "O Si O O O Si Si Si Si O O Si O O Si O O Si O O O Si O O O O O Si Si Si O O O O O Si O Si O Si O O O Si Si O O O Si Si O O Si O Si O O O O O O Si O O Si O O O O O O Si Hf O O Hf O Hf O Hf O O Hf O Hf O O O O O Hf Hf Hf O O Hf O O O Hf O Hf O Hf O O O O Hf Hf Hf Hf O Hf O O O Hf O O O O O Hf O Hf O O O O Hf O O O O Hf O O O O O Hf O O O O Ho Ho O O O O Gd O O Ho Ho Ho Ho O O Gd O O", "tags": "00010110100001111010110111100011010001011100000110011110100001100101011122221121112222111111222122112222111122111222211221212211111221112122221111111111111111111111", "positions_angstrom": [[9.705, 2.914, 5.189], [5.353, 4.503, 6.6], [2.316, 9.972, 5.713], [6.193, 3.358, 10.377], [0.91, 6.389, 7.529], [9.43, 5.609, 13.244], [6.293, 9.487, 11.034], [0.956, 6.766, 5.93], [1.891, 4.974, 13.918], [6.154, 0.969, 7.795], [7.594, 1.298, 5.627], [10.492, 2.656, 8.339], [0.578, 3.699, 7.244], [6.369, 8.348, 9.88], [4.677, 2.78, 10.67], [2.226, 6.471, 10.386], [1.793, 9.967, 10.221], [9.18, 1.547, 5.965], [7.796, 9.936, 11.425], [6.654, 5.392, 6.22], [1.228, 3.922, 11.35], [1.484, 9.702, 11.815], [1.204, 1.643, 8.717], [2.451, 8.568, 12.353], [8.695, 7.018, 13.317], [4.556, 2.046, 12.065], [9.371, 4.922, 11.762], [7.882, 5.614, 7.226], [3.874, 9.891, 6.25], [2.011, 6.292, 8.715], [8.841, 4.588, 14.374], [6.654, 5.992, 10.089], [5.508, 2.968, 6.082], [2.478, 5.204, 15.484], [10.183, 0.298, 5.616], [0.75, 9.684, 6.179], [4.953, 0.424, 5.547], [7.52, 7.278, 9.493], [9.308, 1.839, 7.564], [2.341, 4.712, 10.541], [9.772, 10.422, 9.73], [3.851, 4.214, 10.748], [0.666, 5.363, 5.107], [6.073, 1.426, 6.229], [3.725, 6.947, 6.412], [9.153, 5.271, 6.381], [5.13, 4.514, 8.221], [2.057, 4.664, 8.943], [10.109, 3.564, 11.233], [10.303, 4.247, 5.922], [4.221, 5.457, 5.955], [9.878, 3.371, 9.635], [0.79, 0.105, 9.128], [6.503, 9.003, 15.031], [6.356, 4.56, 9.337], [3.804, 10.355, 7.814], [9.723, 2.293, 12.084], [2.442, 7.147, 5.476], [4.506, 8.368, 6.175], [0.769, 9.697, 7.812], [0.193, 8.203, 5.713], [5.222, 8.96, 14.094], [4.601, 7.434, 14.149], [7.91, 7.113, 7.876], [4.909, 0.551, 8.764], [1.647, 0.579, 12.627], [7.689, 4.542, 8.447], [4.219, 1.934, 9.347], [3.37, 6.848, 8.009], [5.37, 10.484, 10.199], [8.869, 7.879, 10.196], [9.211, 9.363, 10.83], [0.778, 6.333, 23.173], [0.77, 2.331, 21.605], [0.778, 4.856, 21.789], [4.276, 1.079, 23.186], [6.336, 0.952, 19.255], [1.368, 6.511, 17.114], [2.528, 5.183, 23.605], [0.948, 9.621, 19.422], [9.89, 2.466, 15.786], [0.465, 4.606, 16.953], [6.026, 3.743, 22.079], [6.028, -0.069, 23.612], [0.775, 1.076, 23.185], [7.774, 10.11, 21.791], [5.463, 6.041, 19.619], [2.114, 0.858, 19.84], [0.837, 7.55, 18.734], [7.573, 5.718, 16.65], [4.148, 4.418, 19.26], [4.143, 0.712, 19.715], [7.777, 6.332, 23.176], [4.273, 7.58, 21.598], [0.776, 10.111, 21.784], [9.087, 4.339, 16.284], [2.525, 2.373, 23.56], [7.772, 2.333, 21.6], [5.14, 4.566, 17.416], [9.321, 7.642, 18.504], [6.029, 7.622, 23.553], [7.776, 1.081, 23.184], [4.277, 10.108, 21.796], [2.526, 3.741, 22.084], [3.163, 6.071, 18.325], [4.316, 0.082, 17.74], [2.837, 8.964, 19.896], [2.983, 5.434, 12.849], [6.026, 8.994, 22.081], [9.526, 8.997, 22.07], [6.315, 9.751, 17.88], [1.712, 2.983, 16.044], [7.092, 0.776, 16.812], [4.277, 6.327, 23.18], [2.52, 7.625, 23.55], [9.519, 2.377, 23.562], [7.772, 7.582, 21.591], [0.788, 2.527, 19.523], [2.346, 3.843, 19.996], [9.528, 5.188, 23.603], [4.276, 4.856, 21.79], [8.132, 8.941, 17.518], [9.527, 7.628, 23.54], [4.338, 7.637, 19.359], [4.273, 2.329, 21.6], [2.525, 8.994, 22.076], [5.19, 7.962, 17.533], [9.469, 10.143, 14.919], [9.542, 3.513, 20.003], [6.261, 3.677, 19.88], [6.97, 5.173, 18.478], [9.528, -0.067, 23.601], [6.027, 5.181, 23.604], [8.494, 6.101, 19.231], [5.652, 9.122, 19.823], [7.928, 2.228, 19.538], [2.522, -0.069, 23.604], [9.997, 7.083, 16.59], [7.776, 4.86, 21.788], [0.779, 7.582, 21.587], [6.023, 2.374, 23.554], [9.525, 3.745, 22.084], [9.605, 9.043, 19.947], [1.618, 3.348, 13.948], [3.714, 2.522, 15.666], [7.844, 3.356, 17.764], [3.854, 7.145, 12.068], [3.313, 1.545, 13.674], [4.136, 10.113, 14.5], [10.377, 9.295, 11.956], [1.493, 2.185, 17.753], [9.63, 1.171, 19.067], [5.432, 2.298, 17.008], [0.515, 5.797, 13.707], [5.502, 8.999, 12.389], [10.373, 1.28, 13.817], [9.364, 0.58, 16.852], [2.642, 10.009, 16.337], [4.385, 6.437, 16.155], [0.762, 9.936, 17.524], [4.173, 2.463, 18.792], [8.545, 8.179, 15.129], [1.616, 1.062, 15.235], [2.596, 7.822, 16.275]]}, "notes_on_the_results": {"known_limit": "Where our DFT code holds a lanthanide's 4f shell in the core, it uses pslibrary's PAW files with an added f projector. That projector was set by agreement with VASP, so a repeat in VASP isn't wholly independent. "}, "run_times": ["melt and quench of 2 cells with the learned potential PET-MAD, 64 runs (164 atoms): 2,476 to 5,236 s each on 4 vCPUs (AMD EPYC, Intel Xeon).", "r²SCAN relaxation in VASP, 128 runs (164 atoms): 1,748 to 6,874 s each on 16 vCPUs (AMD EPYC, Intel Xeon).", "HSE06 single point in VASP, 4 runs (164 atoms): 1,313 to 2,103 s each on 16 vCPUs (AMD EPYC, Intel Xeon)."]}